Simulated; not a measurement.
{"step": "Al(CH3)2F* → Al(CH3)F* + CH3*", "face": "W(110)", "about": "Part of a network of reactions for the thermal atomic layer deposition of W on itself. The slab was cut from the crystal at rev-vdW-DF2's lattice (a = 3.172 Å), and is 6.7 Å thick, with its lowest 50% of atoms held. In rev-vdW-DF2's tests of this slab with Cl, CO and an adatom, a finer k-mesh than the energies' moved an energy of adsorption by up to 0.04 eV (2.1%), a wider cell (where the site was the same) by 0.010 eV (0.5%), and more held layers by 0.02 eV (0.8%), where the percentages are of those energies' mean size.", "method": "Plane-wave PAW DFT in our DFT code. rev-vdW-DF2 made the structures and vibrations, from starts that learned potentials proposed, and r²SCAN+rVV10, optB88-vdW and RPBE are single points on those structures. optB88-vdW is close kin to rev-vdW-DF2, so their agreement shows little, and RPBE has no dispersion, so it binds large fragments too weakly. A star marks what is adsorbed. Each fragment is alone in its cell on a clean face, where a film that grows is crowded and rough. Energies are electronic, with no zero-point energy unless they say so. The slab is W64, with its lowest 32 atoms held, in a cell of 1.14 nm² by 25 Å, with a dipole correction. Its k-mesh is 3×3 for structures and 3×3 for energies, which are extrapolated from a Gaussian smearing of 0.2 eV. Each energy had a search for lower electronic states. rev-vdW-DF2's also tested for a magnet, and the other methods have spin only where it found one. Wavenumbers are with the slab held still, so by the reduced mass the stretch of a bond to one of its atoms is too low, by up to about half where that atom is much the lighter. Reactants and products are each at their lowest found, and apart, from runs that aren't among those timed here. Free molecules and solids were relaxed in rev-vdW-DF2 too, in cells and meshes of their own, and each method has one cutoff for them and the slab. Atoms count as bonded within 1.22 times the sum of their covalent radii plus 0.1 Å, and hollows of different stacking aren't told apart.", "search": "The learned potential PET-MAD began 18 scans and 40 guesses with the bonds half made, and refined the lowest, which it also tried at 24 other places. Another learned potential climbed from 32 copies of the lowest tops. DFT tried 4 of the lowest paths, and a lower one may exist. Moves between sites and conformers are taken to be faster than the step. One calculator jumped between all these structures, which is the likely cause of any warning on its trajectory's energy.", "known_errors": ["Against 15 barriers of small molecules on Ru, Rh, Ir and NiAl, derived from measurements (three are those of functionals that match molecular beams, one of them RPBE), the mean absolute error was 0.41 eV (46% of the mean size) in rev-vdW-DF2, 0.50 (55%) in r²SCAN+rVV10, 0.35 (39%) in optB88-vdW and 0.16 (18%) in RPBE. On average rev-vdW-DF2 put the 7 from the gas 0.56 eV (77%) too low, the 5 splittings on the surface 0.29 eV (31%) too low and the 3 recombinations 0.28 eV (22%) too high. In rev-vdW-DF2, 29 differences between them of over 0.2 eV (0.87 on average) were 58% off, and 86% had the right sign. So rev-vdW-DF2 missed our pass mark (0.2 eV and 25%, with differences under 50% off and 85% right in sign). RPBE met it. Trends between faces are barely tested. No measured case had a halogen, a precursor or a large ligand, or was on Mo or a silicide.", "In all 26 whole reactions that were checked against tabulated enthalpies (of metal halides, carbonyls and RuO₄), all four methods put the way from the gaseous precursor to the film too far uphill, by a mean 1.6 to 1.9 eV a molecule (47% to 57% of the mean size). Their spread doesn't show this error, and how it's shared among the steps is unknown.", "A random 162 steps were searched again on PET-MAD alone, about three times as hard and from another seed. In rev-vdW-DF2 its top was over 0.1 eV lower (about 14% of a typical barrier) in 24, and that much higher in 11. Only 10 of the lower ones were converged saddles that lead to the products, and those were at most 0.5 eV lower.", "As a test of the program alone, VASP made r²SCAN+rVV10 single points on the same structures for 1099 steps of smaller fragments without spin. Its barriers differed from our DFT code's by a mean 0.004 eV (0.6% of their mean size), and by at most 0.03."], "outcome": "On the lowest proposed path DFT found no saddle, and its start relaxed straight to the products. The top is no stationary point: DFT relaxed it with its reacting coordinates held where PET-MAD's path was highest, and with springs on any other bond within the adsorbate that was about to part.", "top_above_the_reactants_eV": {"rev-vdW-DF2": -0.03, "r²SCAN+rVV10": -0.02, "optB88-vdW": -0.15, "RPBE": -0.2, "range": "0.18 eV, of values near zero (0.13 eV without RPBE)"}, "top_above_the_free_molecule_eV": {"rev-vdW-DF2": -2.0, "r²SCAN+rVV10": -2.41, "optB88-vdW": -1.91, "RPBE": -1.0, "range": "1.41 eV, 77% of their mean size (0.50 eV without RPBE)", "signs": "agree"}, "reaction_energy_eV": {"rev-vdW-DF2": -0.38, "r²SCAN+rVV10": -0.43, "optB88-vdW": -0.45, "RPBE": -0.58, "range": "0.20 eV, 43% of their mean size (0.07 eV without RPBE)", "signs": "agree"}, "rates": {"about": "By transition-state theory, at kT/h over the highest in free energy of the top and the two sides, with no tunnelling, diffusion or count of equivalent paths. Where two fragments meet, a constant is per site, and is to be multiplied by both coverages. The adsorbate's atoms vibrate harmonically on a rigid slab, with imaginary modes and those under 50 cm⁻¹ raised to that, which understates the entropy of what is loosely bound.", "°C": [200, 300, 400], "forward": "In every method its free energy only falls, so it's at the theory's ceiling of kT/h, about 1e13 per s.", "backward": {"rev-vdW-DF2_zero_point_change_to_the_top_eV": 0.02, "rev-vdW-DF2_prefactor_over_the_top_at_300_°C_per_s": "2.2e+12", "log10_rate_constant_per_s": {"rev-vdW-DF2": [8.0, 8.8, 9.3], "r²SCAN+rVV10": [7.4, 8.3, 9.0], "optB88-vdW": [7.3, 8.2, 8.8], "RPBE": [5.9, 7.1, 7.9], "range": [2.1, 1.7, 1.4], "range_without_RPBE": [0.7, 0.6, 0.5]}}, "from_the_gas": {"about": "Of an ideal gas that is trapped at every collision, and then either leaves or takes this step, on 15 sites a nm².", "collisions_per_site_and_s_at_10_Pa": [9300.0, 8400.0, 7800.0], "log10_chance_per_collision": {"rev-vdW-DF2": [0.0, 0.0, 0.0], "r²SCAN+rVV10": [0.0, 0.0, 0.0], "optB88-vdW": [0.0, 0.0, 0.0], "RPBE": [0.0, 0.0, -0.2], "range": [0.0, 0.0, 0.2], "range_without_RPBE": [0.0, 0.0, 0.0]}}}, "in_rev-vdW-DF2": {"apart": {"Al(CH3)2F*": "Al to 4 W; C to 2 W (×2); H to 1 W (×2)", "Al(CH3)F*": "Al to 4 W; F to 1 W", "CH3*": "C to 3 W"}, "along_the_path": {"top": {"eV_against_the_top_on_the_structures_mesh": 0.0, "parting_Al1–C2_Å": 2.98, "bonded": "Al to 3 W; C to 2 W; H to 1 W; F to 1 W"}, "after": {"eV_against_the_top_on_the_structures_mesh": -0.28, "parting_Al1–C2_Å": 4.58, "bonded": "Al to 3 W; C to 3 W; F to 1 W"}}, "at_the_top": {"bonds_to_the_slab_Å": {"Al1–W(s)": [2.66, 2.91, 2.93], "C2–W(s)": [2.29, 2.44], "H4–W(s)": [2.05], "F10–W(s)": [2.25]}, "own_bonds_Å": {"C2–H4": 1.16, "Al1–C6": 1.96, "Al1–F10": 1.79}, "bader_charge_e": -0.34, "bader_charges_e": {"Al1": 1.74, "C2": -0.51, "C6": -0.72, "F10": -0.87}, "work_function_eV": {"clean": 5.02, "with_it": 4.64}, "d_band_centre_of_the_bonded_atoms_when_clean_eV": 0.0, "largest_move_of_a_slab_atom_Å": 0.08, "wavenumbers_cm-1": "73i 67 73 91 111 132 141 212 252 293 379 411 532 545 618 646 668 720 1172 1242 1298 1395 1401 1419 2364 2833 2910 2934 3006 3019", "structure_Å": "Al1 0.00 0.00 2.32; C2 2.93 0.31 1.94; H3 2.89 -0.70 2.40; H4 4.06 0.55 2.06; H5 2.52 1.03 2.66; C6 0.11 0.64 4.17; H7 0.93 0.14 4.72; H8 0.28 1.72 4.21; H9 -0.83 0.42 4.70; F10 0.11 -1.78 2.31; W(s) -1.05 0.79 0.01; W(s) -0.16 -1.84 0.08; W(s) 1.70 0.79 0.07; W(s) 4.42 0.74 0.05"}}, "notes": ["No barrier was sought between the gas and its adsorbed state.", "In rev-vdW-DF2, optB88-vdW, RPBE the top lies below the reactants or the products, so the barrier is only the rise to the higher of those."], "notes_on_the_results": {"doubts": ["Al(CH3)2F* is 0.14 eV higher in rev-vdW-DF2 in the lowest pose found with no bond past the usual limit."]}, "run_times": ["a search for a fragment's poses with the learned potential PET-MAD (74 atoms): 279 s on 16 vCPUs (AMD EPYC).", "a search for a step's saddles with the learned potential PET-MAD (74 atoms): 942 s on 16 vCPUs (AMD EPYC).", "rev-vdW-DF2 search for a saddle and its ends in our DFT code, with the learned potential PET-MAD choosing the steps, 2 runs (74 atoms): 2,315 to 3,071 s each on 16 vCPUs (AMD EPYC, Intel Xeon).", "rev-vdW-DF2 relaxation of a slab in our DFT code (64 atoms): 78 s on 16 vCPUs (Intel Xeon).", "rev-vdW-DF2 single point on a slab in our DFT code, with a search for lower electronic states, 3 runs (64 to 74 atoms): 122 to 974 s each on 16 vCPUs (AMD EPYC, Intel Xeon).", "r²SCAN+rVV10 single point on a slab in our DFT code, with a search for lower electronic states, 2 runs (64 to 74 atoms): 151 to 547 s each on 16 vCPUs (AMD EPYC, Intel Xeon).", "optB88-vdW single point on a slab in our DFT code, with a search for lower electronic states, 2 runs (64 to 74 atoms): 45 to 80 s each on 16 vCPUs (AMD EPYC, Intel Xeon).", "RPBE single point on a slab in our DFT code, with a search for lower electronic states, 2 runs (64 to 74 atoms): 29 to 48 s each on 16 vCPUs (AMD EPYC, Intel Xeon).", "searches for saddles and their ends with a learned potential, and not DFT (74 atoms): 28 s on one shared H100.", "rev-vdW-DF2 force constants of an adsorbate by finite differences in our DFT code, 2 runs (74 atoms): 1,391 to 2,418 s each on 16 vCPUs (Intel Xeon)."]}